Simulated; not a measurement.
{"material": "amorphous Ga₀.₆Hf₀.₄O₁.₀₃N₀.₄₄ on SiGe₃", "family": "amorphous insulators on silicon, germanium and other cubic channels", "design": {"channel": "SiGe3", "host": "Ga", "guest": "Hf", "share": 0.4, "nitrogen": 0.3}, "what": "one periodic stack of amorphous Ga₀.₆Hf₀.₄O₁.₀₃N₀.₄₄ and SiGe₃(001), with two interfaces", "formula": "Ga33Hf22Ge64N29O66Si24", "method": "A stack is periodic, with two abrupt interfaces on SiGe₃(001), and has no native oxide, interlayer, hydrogen or fixed charge. The insulator has just enough extra anions to take the electrons of the faces' cut bonds. The channel is an unstrained, ordered cell of eight atoms, and not a random alloy. The insulator was melted and quenched between the faces by the learned potential PET-MAD, with every mass set to 25 u, under restraints that keep the channel whole, its back bonds free of anions, the anions apart and the film unpolarised. Then r²SCAN relaxed it for up to about eight steps at one k-point, with the channel's inner planes held, and lined up the two sides by the potentials at their atoms. The insulator's edges are medians over 6 cells of the glass alone, which PET-MAD quenched and r²SCAN relaxed. They are from PBE0 with 1/ε∞ of exact exchange, in one snapshot of PET-MAD's zero-point and 300 K vibrations. The channel's edges are HSE06's at r²SCAN's lattice, with the valence edge raised as spin–orbit coupling raises r²SCAN's. The code is our DFT code, but for the channel's lattice and spin–orbit shift and the glass's ε∞, which are VASP's.", "check_against_measurements": {"summary": "This method failed its check, against internal photoemission from one group on 12 channels and photoemission from seven groups on silicon. Between channels, a change in the insulator's conduction edge over the channel's valence edge was 0.68 eV off (root mean square), where 0.5 was allowed and predicting no change gives 0.70. A change of insulator was 0.69 eV off for electrons, against 0.64, and 0.87 for holes, against 0.92. Without silica, both were about twice as far off as predicting no change. Against internal photoemission, the conduction edges of insulators other than silica lay 0.5 eV too low on silicon, on average, and 0.5 eV too high on germanium. Barriers for holes were 0.7 eV too high on average, and Al₂O₃'s and HfO₂'s on silicon 0.9 to 2.3 eV too high. Nine of the alloy channels weren't compared, SiGe among them. The channel's gap, which the barrier for electrons subtracts, is unchecked, as are the density, the permittivity and the bonds.", "properties": {}}, "caveats": ["The potential feels no long-range field, and it sets where the ions near the interface end up, and so the interface's dipole. Melting eight pairs again in r²SCAN moved their mean barriers by up to 0.7 eV, and the standard errors leave that out.", "A stack has a gap if r²SCAN gives it over 0.3 eV at its one k-point. The others are averaged in, and the mean is unsound if they are the majority.", "By our own rule, a cell is partly crystallised if its cations' strongest Bragg peak is over half a perfect crystal's. Glassy ones have 0.15 to 0.4 of it, and some lie between.", "The hybrid's gaps of these glasses can miss those of real films by about 2 eV either way. Silica's is 9.9 eV against a measured 8.9 (Afanas'ev and Stesmans, 2000)."], "this_stack": {"electron_barrier_ev": 0.923, "hole_barrier_ev": 2.402, "r2scan_gap_at_one_k_point_ev": 0.316}, "mean_of_all_stacks": {"electron_barrier_ev": 0.94, "hole_barrier_ev": 2.383, "percent_with_a_gap": 70.0}, "partly_crystallised": false, "strongest_bragg_peak_of_the_cations": 0.166, "mean_atom_of_the_channel_faces": {"bonds_to_insulator_anions": 1.938, "bonds_to_insulator_cations": 0.25, "bonds_along_the_face": 0.0, "share_with_under_four_bonds": 0.062}, "largest_force_left_ev_angstrom": 0.099, "quench_ps": 14.7, "structure_from_learned_potential": {"lattice_angstrom": [[11.229, 0.0, 0.0], [0.0, 11.229, 0.0], [0.0, 0.0, 32.339]], "sites_fractional": [["Ge", 0.025, 0.0328, 0.4414], ["Ge", 0.2301, 0.2454, 0.4317], ["Ge", 0.0141, 0.5046, 0.4327], ["Ge", 0.2073, 0.7295, 0.4376], ["Ge", 0.5183, 0.0, 0.4214], ["Ge", 0.7081, 0.22, 0.4315], ["Ge", 0.5185, 0.53, 0.4368], ["Ge", 0.7454, 0.7537, 0.4418], ["Ge", 0.3705, 0.1254, 0.389], ["Ge", 0.3659, 0.6311, 0.3936], ["Ge", 0.8716, 0.1187, 0.3936], ["Ge", 0.8654, 0.6249, 0.3931], ["Si", 0.1279, 0.3805, 0.3862], ["Si", 0.1233, 0.8875, 0.3927], ["Si", 0.6172, 0.3796, 0.3907], ["Si", 0.642, 0.8666, 0.3851], ["Si", 0.2477, 0.9976, 0.3476], ["Si", 0.2535, 0.5034, 0.3472], ["Si", 0.7547, 0.9997, 0.3463], ["Si", 0.748, 0.4972, 0.3485], ["Ge", 0.9968, 0.2496, 0.3487], ["Ge", 0.999, 0.7532, 0.3504], ["Ge", 0.497, 0.2544, 0.3474], ["Ge", 0.4983, 0.75, 0.348], ["Ge", 0.1264, 0.1236, 0.3038], ["Ge", 0.3736, 0.3764, 0.3038], ["Ge", 0.1264, 0.6236, 0.3038], ["Ge", 0.3736, 0.8764, 0.3038], ["Ge", 0.6264, 0.1236, 0.3038], ["Ge", 0.8736, 0.3764, 0.3038], ["Ge", 0.6264, 0.6236, 0.3038], ["Ge", 0.8736, 0.8764, 0.3038], ["Ge", 0.0014, 0.9986, 0.2595], ["Ge", 0.2486, 0.2514, 0.2595], ["Ge", 0.0014, 0.4986, 0.2595], ["Ge", 0.2486, 0.7514, 0.2595], ["Ge", 0.5014, 0.9986, 0.2595], ["Ge", 0.7486, 0.2514, 0.2595], ["Ge", 0.5014, 0.4986, 0.2595], ["Ge", 0.7486, 0.7514, 0.2595], ["Ge", 0.3736, 0.1236, 0.2161], ["Ge", 0.3736, 0.6236, 0.2161], ["Ge", 0.8736, 0.1236, 0.2161], ["Ge", 0.8736, 0.6236, 0.2161], ["Si", 0.1264, 0.3764, 0.216], ["Si", 0.1264, 0.8764, 0.216], ["Si", 0.6264, 0.3764, 0.216], ["Si", 0.6264, 0.8764, 0.216], ["Si", 0.2486, 0.9986, 0.1736], ["Si", 0.2486, 0.4986, 0.1736], ["Si", 0.7486, 0.9986, 0.1736], ["Si", 0.7486, 0.4986, 0.1736], ["Ge", 0.0014, 0.2514, 0.1736], ["Ge", 0.0014, 0.7514, 0.1736], ["Ge", 0.5014, 0.2514, 0.1736], ["Ge", 0.5014, 0.7514, 0.1736], ["Ge", 0.1264, 0.1236, 0.1302], ["Ge", 0.3736, 0.3764, 0.1302], ["Ge", 0.1264, 0.6236, 0.1302], ["Ge", 0.3736, 0.8764, 0.1302], ["Ge", 0.6264, 0.1236, 0.1302], ["Ge", 0.8736, 0.3764, 0.1302], ["Ge", 0.6264, 0.6236, 0.1302], ["Ge", 0.8736, 0.8764, 0.1302], ["Ge", 0.0067, 0.9939, 0.0853], ["Ge", 0.2531, 0.2452, 0.0821], ["Ge", 0.9994, 0.4977, 0.0845], ["Ge", 0.2512, 0.7502, 0.0872], ["Ge", 0.5093, 0.9969, 0.0857], ["Ge", 0.7573, 0.2431, 0.086], ["Ge", 0.5099, 0.4905, 0.0854], ["Ge", 0.7515, 0.7465, 0.0811], ["Ge", 0.3843, 0.109, 0.0385], ["Ge", 0.3729, 0.6138, 0.0472], ["Ge", 0.8853, 0.1186, 0.0418], ["Ge", 0.8727, 0.6089, 0.0349], ["Si", 0.1238, 0.3749, 0.0413], ["Si", 0.1348, 0.8748, 0.0424], ["Si", 0.6401, 0.3674, 0.0422], ["Si", 0.6344, 0.8849, 0.0385], ["Si", 0.2758, 0.9688, 0.9947], ["Si", 0.2334, 0.5146, 0.0034], ["Si", 0.7573, 0.0204, 0.9926], ["Si", 0.7723, 0.4509, 0.9923], ["Ge", 0.9903, 0.2616, 0.9951], ["Ge", 0.0306, 0.7285, 0.999], ["Ge", 0.5416, 0.2186, 0.9983], ["Ge", 0.4683, 0.7715, 0.008], ["N", 0.1017, 0.2051, 0.7261], ["Hf", 0.2289, 0.3344, 0.7449], ["Ga", 0.6178, 0.3917, 0.9232], ["Hf", 0.216, 0.415, 0.5941], ["O", 0.2181, 0.5177, 0.5377], ["N", 0.5368, 0.7806, 0.5258], ["O", 0.1541, 0.9767, 0.8806], ["O", 0.0983, 0.3925, 0.788], ["Ga", 0.6996, 0.4997, 0.6722], ["Hf", 0.0787, 0.0301, 0.7506], ["O", 0.1434, 0.2174, 0.8502], ["O", 0.9621, 0.0951, 0.7939], ["O", 0.1478, 0.9764, 0.6909], ["Ga", 0.0957, 0.2878, 0.502], ["O", 0.7343, 0.3277, 0.8889], ["Hf", 0.8612, 0.7346, 0.8479], ["O", 0.3094, 0.8414, 0.8229], ["O", 0.8082, 0.9455, 0.6572], ["N", 0.3041, 0.9746, 0.5275], ["O", 0.8783, 0.5956, 0.8027], ["O", 0.4669, 0.6578, 0.6678], ["Ga", 0.5738, 0.6178, 0.5236], ["Ga", 0.5003, 0.7818, 0.7056], ["Hf", 0.1645, 0.134, 0.9092], ["O", 0.5463, 0.7312, 0.9612], ["Hf", 0.8169, 0.413, 0.5105], ["O", 0.1082, 0.2978, 0.5579], ["N", 0.6047, 0.0878, 0.6808], ["O", 0.2011, 0.0269, 0.7957], ["Hf", 0.5348, 0.102, 0.8954], ["Hf", 0.1266, 0.8718, 0.8341], ["Ga", 0.5721, 0.6658, 0.6225], ["O", 0.2229, 0.7305, 0.6995], ["O", 0.0641, 0.8521, 0.772], ["Ga", 0.8369, 0.5413, 0.5821], ["O", 0.4088, 0.4769, 0.7229], ["Hf", 0.6111, 0.8931, 0.777], ["O", 0.507, 0.9479, 0.915], ["Hf", 0.293, 0.5644, 0.6781], ["Hf", 0.8531, 0.197, 0.9234], ["Hf", 0.1917, 0.1682, 0.6626], ["O", 0.5052, 0.9953, 0.5867], ["O", 0.6077, 0.1075, 0.4487], ["Hf", 0.8195, 0.0294, 0.8288], ["O", 0.0465, 0.7057, 0.8492], ["N", 0.7921, 0.8693, 0.5633], ["O", 0.9038, 0.1659, 0.8649], ["Ga", 0.4899, 0.4158, 0.6056], ["O", 0.6821, 0.0783, 0.8639], ["O", 0.9358, 0.102, 0.5468], ["Ga", 0.4058, 0.5857, 0.8722], ["Hf", 0.7169, 0.2406, 0.7571], ["N", 0.4219, 0.9216, 0.6836], ["Ga", 0.6913, 0.2231, 0.6567], ["Hf", 0.0004, 0.261, 0.819], ["N", 0.7159, 0.0556, 0.7706], ["Ga", 0.0749, 0.5656, 0.5144], ["O", 0.639, 0.6288, 0.448], ["N", 0.027, 0.2019, 0.9421], ["O", 0.1877, 0.5824, 0.6231], ["O", 0.653, 0.1154, 0.9779], ["Ga", 0.4708, 0.3365, 0.6964], ["O", 0.7445, 0.845, 0.8168], ["N", 0.6973, 0.5521, 0.7267], ["Ga", 0.1583, 0.9105, 0.5123], ["O", 0.0662, 0.8529, 0.5564], ["O", 0.8087, 0.7811, 0.9089], ["O", 0.257, 0.3343, 0.4793], ["O", 0.3119, 0.7067, 0.9012], ["N", 0.9905, 0.4296, 0.486], ["O", 0.9219, 0.0212, 0.7159], ["O", 0.1825, 0.4736, 0.7108], ["N", 0.0089, 0.9322, 0.4842], ["O", 0.2442, 0.0595, 0.9575], ["Ga", 0.3497, 0.4355, 0.513], ["O", 0.1944, 0.6435, 0.7835], ["Ga", 0.3361, 0.9884, 0.5822], ["O", 0.7375, 0.5658, 0.5296], ["O", 0.2878, 0.0874, 0.6222], ["O", 0.83, 0.3121, 0.7971], ["O", 0.3134, 0.4421, 0.9709], ["N", 0.149, 0.6204, 0.981], ["Ga", 0.8418, 0.6007, 0.7469], ["O", 0.2521, 0.8394, 0.615], ["O", 0.7484, 0.2828, 0.479], ["O", 0.534, 0.6993, 0.8834], ["Ga", 0.6195, 0.8758, 0.5633], ["N", 0.5915, 0.3706, 0.6524], ["O", 0.4311, 0.9007, 0.4488], ["O", 0.7721, 0.1897, 0.6109], ["N", 0.754, 0.6064, 0.6287], ["N", 0.107, 0.1693, 0.4585], ["O", 0.5703, 0.3299, 0.7443], ["Hf", 0.6726, 0.6687, 0.9216], ["N", 0.6887, 0.5133, 0.9538], ["Ga", 0.2657, 0.874, 0.6711], ["O", 0.419, 0.0976, 0.8511], ["O", 0.1448, 0.3206, 0.6385], ["Hf", 0.7865, 0.4402, 0.8426], ["Ga", 0.2742, 0.3226, 0.8465], ["Hf", 0.5429, 0.5199, 0.7661], ["Ga", 0.3551, 0.0075, 0.8112], ["Ga", 0.4489, 0.0758, 0.7121], ["O", 0.2983, 0.2605, 0.8999], ["O", 0.2538, 0.7792, 0.4873], ["Ga", 0.3838, 0.356, 0.9332], ["N", 0.8008, 0.2578, 0.7024], ["O", 0.4639, 0.0025, 0.7679], ["N", 0.3404, 0.8397, 0.9738], ["N", 0.1013, 0.6215, 0.4585], ["O", 0.4736, 0.4536, 0.897], ["Hf", 0.106, 0.7386, 0.601], ["O", 0.9904, 0.8148, 0.6384], ["Ga", 0.9186, 0.9415, 0.535], ["O", 0.9672, 0.6551, 0.7197], ["N", 0.4835, 0.5054, 0.4911], ["N", 0.8524, 0.3343, 0.9723], ["O", 0.3567, 0.4343, 0.6396], ["N", 0.6175, 0.8227, 0.6235], ["Hf", 0.097, 0.5363, 0.8277], ["Ga", 0.3525, 0.7079, 0.7913], ["O", 0.9709, 0.4219, 0.8529], ["N", 0.3511, 0.2161, 0.704], ["N", 0.0488, 0.8073, 0.9475], ["O", 0.3302, 0.313, 0.7949], ["N", 0.5203, 0.2605, 0.942], ["O", 0.9934, 0.6169, 0.5644], ["Ga", 0.4401, 0.8044, 0.9209], ["Ga", 0.9768, 0.9732, 0.6611], ["O", 0.6405, 0.4584, 0.8109], ["O", 0.237, 0.485, 0.8594], ["Ga", 0.2061, 0.7398, 0.9447], ["N", 0.0097, 0.1296, 0.6434], ["Ga", 0.745, 0.0057, 0.7085], ["O", 0.5271, 0.5622, 0.5814], ["Ga", 0.9529, 0.1995, 0.6957], ["Ga", 0.5442, 0.9673, 0.6422], ["Hf", 0.8002, 0.8033, 0.6213], ["O", 0.6604, 0.8565, 0.7205], ["Ga", 0.1028, 0.7136, 0.7411], ["O", 0.9371, 0.9072, 0.8562], ["Ga", 0.4044, 0.8586, 0.5029], ["Hf", 0.9332, 0.2169, 0.5901], ["N", 0.4956, 0.7294, 0.7609], ["N", 0.8322, 0.0182, 0.9459], ["Ga", 0.9248, 0.8937, 0.9265], ["N", 0.867, 0.3836, 0.5675], ["O", 0.3787, 0.3627, 0.5654], ["O", 0.4218, 0.5754, 0.8156], ["O", 0.7625, 0.5963, 0.8715]]}, "structure_after_r2scan": {"lattice_angstrom": [[11.229, 0.0, 0.0], [0.0, 11.229, 0.0], [0.0, 0.0, 32.339]], "sites_fractional": [["Ge", 0.0207, 0.0291, 0.4419], ["Ge", 0.2257, 0.2414, 0.4337], ["Ge", 0.0113, 0.5023, 0.4335], ["Ge", 0.2059, 0.7261, 0.4388], ["Ge", 0.5182, 0.9978, 0.4234], ["Ge", 0.7057, 0.2181, 0.4333], ["Ge", 0.5158, 0.5261, 0.4387], ["Ge", 0.7405, 0.753, 0.4463], ["Ge", 0.3696, 0.1243, 0.3898], ["Ge", 0.3659, 0.6283, 0.3943], ["Ge", 0.8685, 0.1177, 0.3941], ["Ge", 0.8602, 0.6275, 0.3936], ["Si", 0.1259, 0.3775, 0.3868], ["Si", 0.1221, 0.8845, 0.3933], ["Si", 0.6173, 0.3786, 0.3918], ["Si", 0.6424, 0.8616, 0.3863], ["Si", 0.2464, 0.9963, 0.3483], ["Si", 0.2519, 0.5014, 0.348], ["Si", 0.7515, 0.9968, 0.3471], ["Si", 0.748, 0.497, 0.3492], ["Ge", 0.9951, 0.2474, 0.349], ["Ge", 0.998, 0.7514, 0.3508], ["Ge", 0.4967, 0.254, 0.3482], ["Ge", 0.4976, 0.75, 0.3487], ["Ge", 0.1264, 0.1236, 0.3038], ["Ge", 0.3736, 0.3764, 0.3038], ["Ge", 0.1264, 0.6236, 0.3038], ["Ge", 0.3736, 0.8764, 0.3038], ["Ge", 0.6264, 0.1236, 0.3038], ["Ge", 0.8736, 0.3764, 0.3038], ["Ge", 0.6264, 0.6236, 0.3038], ["Ge", 0.8736, 0.8764, 0.3038], ["Ge", 0.0014, 0.9986, 0.2595], ["Ge", 0.2486, 0.2514, 0.2595], ["Ge", 0.0014, 0.4986, 0.2595], ["Ge", 0.2486, 0.7514, 0.2595], ["Ge", 0.5014, 0.9986, 0.2595], ["Ge", 0.7486, 0.2514, 0.2595], ["Ge", 0.5014, 0.4986, 0.2595], ["Ge", 0.7486, 0.7514, 0.2595], ["Ge", 0.3736, 0.1236, 0.2161], ["Ge", 0.3736, 0.6236, 0.2161], ["Ge", 0.8736, 0.1236, 0.2161], ["Ge", 0.8736, 0.6236, 0.2161], ["Si", 0.1264, 0.3764, 0.216], ["Si", 0.1264, 0.8764, 0.216], ["Si", 0.6264, 0.3764, 0.216], ["Si", 0.6264, 0.8764, 0.216], ["Si", 0.2486, 0.9986, 0.1736], ["Si", 0.2486, 0.4986, 0.1736], ["Si", 0.7486, 0.9986, 0.1736], ["Si", 0.7486, 0.4986, 0.1736], ["Ge", 0.0014, 0.2514, 0.1736], ["Ge", 0.0014, 0.7514, 0.1736], ["Ge", 0.5014, 0.2514, 0.1736], ["Ge", 0.5014, 0.7514, 0.1736], ["Ge", 0.1264, 0.1236, 0.1302], ["Ge", 0.3736, 0.3764, 0.1302], ["Ge", 0.1264, 0.6236, 0.1302], ["Ge", 0.3736, 0.8764, 0.1302], ["Ge", 0.6264, 0.1236, 0.1302], ["Ge", 0.8736, 0.3764, 0.1302], ["Ge", 0.6264, 0.6236, 0.1302], ["Ge", 0.8736, 0.8764, 0.1302], ["Ge", 0.0051, 0.9957, 0.0864], ["Ge", 0.2509, 0.2475, 0.0828], ["Ge", 0.9963, 0.5011, 0.0851], ["Ge", 0.2517, 0.7496, 0.0869], ["Ge", 0.5065, 0.0009, 0.086], ["Ge", 0.7556, 0.2445, 0.0864], ["Ge", 0.5067, 0.4938, 0.0862], ["Ge", 0.7482, 0.7491, 0.082], ["Ge", 0.3812, 0.1147, 0.0385], ["Ge", 0.3712, 0.6116, 0.0447], ["Ge", 0.8837, 0.1195, 0.0422], ["Ge", 0.8697, 0.6154, 0.0356], ["Si", 0.1193, 0.3771, 0.0424], ["Si", 0.132, 0.8778, 0.0436], ["Si", 0.6376, 0.3732, 0.0438], ["Si", 0.6309, 0.8879, 0.0393], ["Si", 0.2696, 0.9737, 0.9964], ["Si", 0.2246, 0.5145, 0.0028], ["Si", 0.7527, 0.0257, 0.9934], ["Si", 0.7688, 0.4579, 0.9946], ["Ge", 0.9847, 0.2659, 0.9959], ["Ge", 0.0278, 0.7355, 0.0001], ["Ge", 0.5385, 0.2281, 0.9998], ["Ge", 0.4644, 0.7764, 0.0089], ["N", 0.0898, 0.2097, 0.7263], ["Hf", 0.2185, 0.3403, 0.7443], ["Ga", 0.6146, 0.4031, 0.9256], ["Hf", 0.208, 0.4135, 0.5946], ["O", 0.2118, 0.5162, 0.5387], ["N", 0.5239, 0.7769, 0.5309], ["O", 0.1406, 0.9845, 0.8811], ["O", 0.0889, 0.3954, 0.7883], ["Ga", 0.6921, 0.4937, 0.6721], ["Hf", 0.0625, 0.0355, 0.7504], ["O", 0.1297, 0.2299, 0.8535], ["O", 0.9498, 0.0987, 0.7953], ["O", 0.1371, 0.9785, 0.6917], ["Ga", 0.0879, 0.2852, 0.5029], ["O", 0.7288, 0.3413, 0.8903], ["Hf", 0.8465, 0.7401, 0.8482], ["O", 0.2931, 0.8439, 0.8222], ["O", 0.7999, 0.9392, 0.6586], ["N", 0.2964, 0.9739, 0.5286], ["O", 0.8514, 0.6055, 0.802], ["O", 0.4573, 0.6576, 0.6685], ["Ga", 0.569, 0.6185, 0.5225], ["Ga", 0.4911, 0.782, 0.7059], ["Hf", 0.1592, 0.1388, 0.9101], ["O", 0.545, 0.7461, 0.9616], ["Hf", 0.8097, 0.4143, 0.5105], ["O", 0.0981, 0.2961, 0.5593], ["N", 0.5969, 0.0872, 0.6817], ["O", 0.1846, 0.0338, 0.7961], ["Hf", 0.5146, 0.1192, 0.8934], ["Hf", 0.112, 0.878, 0.8342], ["Ga", 0.5618, 0.6659, 0.6226], ["O", 0.2141, 0.7347, 0.7006], ["O", 0.0506, 0.8566, 0.7724], ["Ga", 0.8288, 0.5387, 0.5824], ["O", 0.3932, 0.4761, 0.7238], ["Hf", 0.6001, 0.8975, 0.7776], ["O", 0.4893, 0.9718, 0.9187], ["Hf", 0.2811, 0.5682, 0.6779], ["Hf", 0.8439, 0.2039, 0.9247], ["Hf", 0.1835, 0.1666, 0.6634], ["O", 0.4988, 0.9949, 0.5877], ["O", 0.6057, 0.1057, 0.4508], ["Hf", 0.8046, 0.0382, 0.8303], ["O", 0.0314, 0.7103, 0.8484], ["N", 0.7863, 0.8646, 0.5647], ["O", 0.893, 0.1734, 0.8661], ["Ga", 0.4809, 0.4157, 0.6057], ["O", 0.6697, 0.0919, 0.8666], ["O", 0.9285, 0.0952, 0.5468], ["Ga", 0.4107, 0.6048, 0.8733], ["Hf", 0.7048, 0.2464, 0.756], ["N", 0.4131, 0.9217, 0.6839], ["Ga", 0.6808, 0.2231, 0.6563], ["Hf", 0.9884, 0.2667, 0.8193], ["N", 0.7026, 0.0608, 0.7713], ["Ga", 0.0689, 0.5634, 0.5151], ["O", 0.6287, 0.6315, 0.4539], ["N", 0.0202, 0.2069, 0.9427], ["O", 0.1782, 0.5805, 0.6239], ["O", 0.6561, 0.1301, 0.982], ["Ga", 0.4565, 0.339, 0.6945], ["O", 0.7302, 0.8555, 0.8192], ["N", 0.682, 0.5528, 0.7262], ["Ga", 0.1524, 0.9077, 0.5122], ["O", 0.06, 0.851, 0.5568], ["O", 0.8068, 0.7815, 0.9109], ["O", 0.2495, 0.3306, 0.4811], ["O", 0.3103, 0.7161, 0.903], ["N", 0.9853, 0.4278, 0.4867], ["O", 0.9074, 0.0288, 0.716], ["O", 0.1693, 0.4808, 0.7113], ["N", 0.0032, 0.9269, 0.4844], ["O", 0.2336, 0.0642, 0.9596], ["Ga", 0.343, 0.4325, 0.5139], ["O", 0.182, 0.646, 0.7834], ["Ga", 0.3293, 0.9861, 0.5829], ["O", 0.7316, 0.5662, 0.5309], ["O", 0.2811, 0.0801, 0.6246], ["O", 0.8163, 0.3131, 0.7973], ["O", 0.2848, 0.4309, 0.9684], ["N", 0.1453, 0.628, 0.9829], ["Ga", 0.8241, 0.6095, 0.7457], ["O", 0.2451, 0.8357, 0.6154], ["O", 0.747, 0.2785, 0.481], ["O", 0.5315, 0.7202, 0.884], ["Ga", 0.6144, 0.8753, 0.5646], ["N", 0.5811, 0.3687, 0.6521], ["O", 0.4348, 0.8981, 0.4519], ["O", 0.7632, 0.1826, 0.6115], ["N", 0.7479, 0.6026, 0.6298], ["N", 0.1032, 0.1644, 0.4601], ["O", 0.5573, 0.3311, 0.7428], ["Hf", 0.6688, 0.676, 0.9233], ["N", 0.6849, 0.5237, 0.9569], ["Ga", 0.2561, 0.8775, 0.6708], ["O", 0.4113, 0.0932, 0.847], ["O", 0.1412, 0.32, 0.64], ["Hf", 0.7715, 0.4477, 0.8412], ["Ga", 0.2648, 0.3258, 0.8464], ["Hf", 0.5287, 0.5212, 0.7654], ["Ga", 0.3394, 0.0072, 0.8084], ["Ga", 0.4388, 0.0771, 0.7114], ["O", 0.312, 0.2533, 0.8973], ["O", 0.2501, 0.7767, 0.4887], ["Ga", 0.3783, 0.3644, 0.9319], ["N", 0.7904, 0.2704, 0.7014], ["O", 0.4506, 0.0013, 0.7663], ["N", 0.3361, 0.8459, 0.9758], ["N", 0.0982, 0.6191, 0.4591], ["O", 0.4701, 0.4729, 0.9009], ["Hf", 0.0984, 0.7373, 0.601], ["O", 0.9841, 0.8148, 0.6386], ["Ga", 0.9121, 0.9346, 0.5348], ["O", 0.9533, 0.6628, 0.7205], ["N", 0.4784, 0.4997, 0.4928], ["N", 0.8474, 0.3406, 0.9748], ["O", 0.3492, 0.4343, 0.6411], ["N", 0.6118, 0.821, 0.6258], ["Hf", 0.0889, 0.539, 0.828], ["Ga", 0.3397, 0.7102, 0.7908], ["O", 0.9551, 0.4305, 0.851], ["N", 0.3402, 0.2168, 0.7043], ["N", 0.0459, 0.8165, 0.949], ["O", 0.3187, 0.3177, 0.7947], ["N", 0.5163, 0.2724, 0.9439], ["O", 0.9871, 0.614, 0.5654], ["Ga", 0.436, 0.8208, 0.9224], ["Ga", 0.9649, 0.9755, 0.6607], ["O", 0.6215, 0.4539, 0.8107], ["O", 0.2208, 0.4828, 0.8609], ["Ga", 0.2012, 0.7459, 0.9456], ["N", 0.9995, 0.1324, 0.6438], ["Ga", 0.7344, 0.004, 0.7088], ["O", 0.5204, 0.5608, 0.5822], ["Ga", 0.9421, 0.2079, 0.6947], ["Ga", 0.5361, 0.9657, 0.6429], ["Hf", 0.7944, 0.7973, 0.6225], ["O", 0.6532, 0.8557, 0.7222], ["Ga", 0.0913, 0.7185, 0.741], ["O", 0.9235, 0.914, 0.8584], ["Ga", 0.3984, 0.8571, 0.5051], ["Hf", 0.9223, 0.2122, 0.5891], ["N", 0.4844, 0.7303, 0.7613], ["N", 0.8268, 0.0225, 0.9471], ["Ga", 0.9219, 0.9007, 0.9252], ["N", 0.8563, 0.3797, 0.5675], ["O", 0.3697, 0.3599, 0.5666], ["O", 0.41, 0.5815, 0.8175], ["O", 0.7447, 0.6022, 0.8715]]}, "definitions": "The barrier for holes is the channel's valence edge less the insulator's, and that for electrons is the insulator's conduction edge less the channel's. By our own rule, the glass's valence edge passes over one filled level for every 20 anions, which in oxides usually puts it 0.2 to 0.7 eV under the highest, and with nitrogen can put it further. Its conduction edge passes over up to as many empty levels that are spread over fewer than ten atoms.", "run_times": ["r²SCAN and HSE06 on the channel's crystal in our DFT code (8 atoms): 227 s on 16 vCPUs (AMD EPYC).", "melt, quench and vibrations of the glass with PET-MAD, 6 runs (119 atoms): 1,330 to 1,937 s each on 4 vCPUs (AMD EPYC, Intel Xeon).", "r²SCAN relaxation of the glass in our DFT code, 6 runs (119 atoms): 323 to 1,341 s each on 16 vCPUs (Intel Xeon).", "levels of the glass in our DFT code, once with HSE06 and twice with dielectric-dependent PBE0, 6 runs (119 atoms): 588 to 1,391 s each on 16 vCPUs (AMD EPYC, Intel Xeon).", "melt and quench of the insulator on the channel with PET-MAD, 10 runs (238 atoms): 553 to 1,222 s each on 16 vCPUs (AMD EPYC, Intel Xeon).", "r²SCAN relaxation of the stack in our DFT code, 10 runs (238 atoms): 267 to 1,088 s each on 16 vCPUs (AMD EPYC, Intel Xeon)."]}